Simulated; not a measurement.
{"formula": "FrMoF4", "space_group": "P4/mbm", "property": "refractive index and optical absorption", "method": {"name": "r²SCAN+U by independent particles, moved to HSE06's gap, without excitons, local fields, phonons or spin–orbit coupling", "program": "dft", "known_error": "We have no test on magnets, and in our tests on 54 other crystals with direct gaps over 1.2 eV, it missed the refractive index measured below the gap by 3% on average."}, "notes": ["In a magnet one shift for all transitions is crude, and those within an ion's own shell, which colour many such crystals, are missing.", "Spin–orbit coupling, which is left out, may change the gap and this spectrum.", "The onsets share the error of HSE06's gap. In our one test on a magnet of a 4d or 5d metal HSE06's gap was about 2 eV wider than the measured one, and in 44 magnetic insulators of 3d metals it missed by 0.7 eV on average.", "The remaining notes are on the crystal's structure and ground state.", "Nearly all the compounds of Fr from which the hull is built are copies of like elements' compounds, so a missing competing phase is likelier than usual.", "The gap in r²SCAN+U may be too narrow, but a U on Mo or W can also open a gap in a crystal that is really a metal.", "r²SCAN+U can choose the wrong magnetic order, or give one to a crystal that really has none."], "caution": "Some of these results are doubtful; see the notes after them.", "structure": {"cell": {"a": 5.702, "c": 6.933}, "sites": [["Fr", "2c", 0, 0.5, 0.5], ["Mo", "2a", 0, 0, 0], ["F", "4e", 0, 0, 0.2933], ["F", "4g", 0.1853, 0.6853, 0]], "relaxed_in": "r²SCAN+U (U = 2.7 eV on Mo)", "starting_structure": "a guess, made by putting other elements into another crystal's structure, with its cell estimated from like compounds, by learned potentials and a fit to DFT's volumes"}, "values": {"refractive_index_at_long_wavelengths": 1.63, "electronic_permittivity": 2.66, "refractive_index_at_589_nm": 1.65, "refractive_index_at_589_nm_by_polarisation": {"across c": 1.65, "along c": 1.66}, "birefringence_at_long_wavelengths": 0.012, "birefringence_at_589_nm": 0.011, "abbe_number": 51, "onset_of_direct_absorption_at_1_per_μm_eV": 4.81, "onset_above_band_gap_eV": 1.18, "onset_of_direct_absorption_at_10_per_μm_eV": 4.86, "direct_absorption_at_589_nm_per_μm": 0, "efficiency_of_an_ideal_solar_cell_0.5_μm_thick_by_direct_absorption_percent": 0.0}, "ground_state": {"method": "r²SCAN+U", "program": "dft", "energy_above_hull_meV_per_atom": 0, "magnetic_order": "antiferromagnetic"}, "notes_on_the_results": {"notes": ["Every transition is moved down by 0.23 eV, which makes the least direct gap 3.68 eV, as in HSE06. The band gap in HSE06 is 3.63 eV, and without phonons nothing is absorbed between the two.", "The transition across r²SCAN+U's least direct gap, at Z, is forbidden or nearly so: its Kane energy 2|p|²/m is under 0.01 eV. No transition at that point up to 3.0 eV higher has a mean Kane energy of 1 eV.", "Direct absorption that is under 1 per μm, but can still matter in a thick piece, begins at the least direct gap of 3.68 eV.", "Some polarisation reaches 1 per μm at 4.80 eV, but from 5.79 to 6.36 eV none does, and only at 6.53 eV do they all. By axis, it is first reached at 4.81 eV across c and 6.53 eV along c. In between, the strongest absorption falls back to 0.26 per μm, at 5.99 eV.", "Up to 11 eV, the mean ε₂, smoothed by 0.1 eV, has peaks of 0.63 at 4.9 eV, 0.32 at 5.4 eV, 2.0 at 8.0 eV and 3.6 at 9.5 eV.", "A weaker band lies below the main absorption, and the onset at 1 per μm may be either's.", "The remaining notes are on the crystal's structure and ground state.", "The crystal's relaxation began in space group P2_1/c with 12 atoms in the primitive cell, and ended within 0.03 Å of the higher symmetry of space group P4/mbm."]}, "run_times": {"this_property": ["HSE06 single point with band energies (12 atoms, 36 k-points, bands at 7 k-points, spin-polarised): 28 s on 32 vCPUs (Intel Xeon).", "PBEsol+U single point (12 atoms, 12 k-points, spin-polarised): 12 s on 4 vCPUs (Intel Xeon).", "HSE06 single point (12 atoms, 36 k-points, spin-polarised): 12 s on 16 vCPUs (AMD EPYC).", "r²SCAN+U single point with independent-particle optics, 2 runs (12 atoms, 200 k-points, spin-polarised): 66 s (1 k-point for the optics, 35 empty bands) and 13 min (55 empty bands, k·p interpolation between the k-points) on 16 vCPUs.", "Together these used 4.2 vCPU-hours."]}}